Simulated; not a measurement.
{"formula": "Tl2CeSmS4", "space_group": "P2/m", "property": "magnetic ground state among collinear orders", "method": {"name": "r²SCAN+rVV10", "program": "our DFT code", "known_error": "On compounds of Ce, Yb and the actinides in our tests, it told rightly whether a magnet has a net moment or is an antiferromagnet in 29 of 41, and gave moments to 30 of 43 that have no magnetic order. Its competing phases and elements may have used any of our builds. Put on one zero, their energies agreed within 0.13 meV per atom in nine of ten, but about one magnetic run in fifty ended in another state."}, "notes": ["The moments are spins alone, and a site's is that within a sphere whose radius is about 0.4 of its atom's shortest bond.", "Sm is calculated as trivalent, with its 4f electrons held in the core, so their moment and levels are left out. Its PAW file is pslibrary's, regenerated with an added f projector that was set by agreement with VASP.", "r²SCAN leaves the 4f electron of trivalent Ce at the Fermi level, which can make an insulator a metal. A partly filled 4f shell has several states in r²SCAN, and a calculation can end in one that is up to 0.1 eV per atom above the lowest. Sm's empty 4f level may really lie below the conduction band, and narrow the gap.", "The ground state leaves out spin–orbit coupling, which may narrow or close its gap.", "Beside the open 4f shell of trivalent Ce, Eu or Yb, the gap in r²SCAN+rVV10 usually opens at the 4f levels, and was 4 to 8 times too narrow in our tests on five oxides.", "The moment on Ce is the spin alone, without the orbital moment, which opposes the spin and is usually larger."], "caution": "Some of these results are doubtful; see the notes after them.", "structure": {"cell": {"a": 7.17, "b": 4.137, "c": 7.786, "beta": 107.83}, "sites": [["Tl", "1a", 0, 0, 0], ["Tl", "1e", 0.5, 0.5, 0], ["Ce", "1f", 0, 0.5, 0.5], ["Sm", "1g", 0.5, 0, 0.5], ["S", "2m", 0.2399, 0, 0.7061], ["S", "2n", 0.2693, 0.5, 0.2952]], "relaxed_in": "r²SCAN+rVV10", "starting_structure": "a calculated one from the Alexandria database"}, "values": {"magnetic_order_without_the_4f_moments_of_Sm": "ferromagnetic", "kind_of_order_is_decided_in_this_method": false, "net_moment_without_the_4f_moments_of_Sm_μB_per_formula_unit": 1.0, "magnetisation_without_the_4f_moments_of_Sm_T": 0.053, "site_moments_without_the_4f_moments_of_Sm_μB": {"Ce": 0.99}, "list_of_orders": [{"order": "spins opposed in none of the Ce–Ce pairs at 4.14 Å, half at 7.17 Å and none at 7.79 Å", "energy_meV_per_magnetic_atom": -196}, {"order": "spins opposed in none of the Ce–Ce pairs at 4.14 Å, none at 7.17 Å and all at 7.79 Å", "energy_meV_per_magnetic_atom": -0.1}, {"order": "parallel spins", "energy_meV_per_magnetic_atom": 0}, {"order": "spins opposed in none of the Ce–Ce pairs at 4.14 Å, all at 7.17 Å and none at 7.79 Å", "energy_meV_per_magnetic_atom": 0.1}, {"order": "spins opposed in all of the Ce–Ce pairs at 4.14 Å, all at 7.17 Å and all at 7.79 Å", "energy_meV_per_magnetic_atom": 0.3}]}, "ground_state": {"method": "r²SCAN+rVV10", "program": "our DFT code", "energy_above_hull_meV_per_atom": 1}, "notes_on_the_results": {"notes": ["By their coarse meshes of k-points, the list's energies can be several meV off.", "The magnetic order is undecided, since the lowest states are too close to rank with confidence. One of them has opposed spins and no net moment, and the values are for another.", "This is the lowest state found from ten collinear starts. The list's distances and energies, per Ce, are from rougher runs with fewer k-points, on the structure relaxed from parallel spins. With the full k-points, and relaxed only where that promised a gain, the best other state lies 0.2 meV per Ce higher. The list leaves out further states, from +0.4 up.", "The rougher runs and the final ones disagree by far more than their k-points explain, so they probably reached different fillings of the orbitals. So the differences from parallel spins in the list aren't couplings of the spins, and the order is in doubt.", "Its bands and formation energy have no values with spin–orbit coupling, since VASP, which has to add it for this crystal, doesn't find our DFT code's gap, or its lack of one."]}}